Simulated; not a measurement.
{"formula": "CsSc(SeO3)2", "space_group": "Pnma", "property": "relaxed structure and ground state", "method": {"name": "MS2", "program": "VASP 6.6.1", "in_general": "The crystal is relaxed with density functional theory in VASP, a plane-wave PAW code, using MS2, a meta-GGA functional, with spin. DFT starts from a learned potential's guess (PET-MAD or PET-OMat) where that lies near the starting structure, and from the starting structure too where the guess goes far. A few collinear magnetic orders are tried wherever a moment survives, and the relaxation keeps the starting symmetry unless such an order lowers it. All this is at 0 K, for perfectly ordered crystals, without zero-point energy, spin–orbit coupling, a Hubbard U or long-range dispersion forces. VASP gives the energies, forces and stresses, and our own optimiser moves the atoms and the cell, with the stress corrected for the finite cutoff. In our tests, runs on one structure settled in states up to 0.17 eV per atom apart, and volumes were up to 8% too small."}, "values": {"volume_Å3_per_atom": 17.64, "density_g_per_cm3": 4.06, "formation_energy_eV_per_atom": -1.829, "band_gap_eV": 4.71, "least_direct_gap_eV": 4.74, "magnetic_order": "none"}, "structure": {"cell": {"a": 17.733, "b": 5.626, "c": 7.072}, "sites": [["Cs", "4c", 0.104, 0.25, 0.1273], ["Sc", "4c", 0.3703, 0.25, 0.1404], ["Se", "4c", 0.032, 0.25, 0.6062], ["Se", "4c", 0.2492, 0.25, 0.5734], ["O", "4c", 0.3135, 0.25, 0.3947], ["O", "4c", 0.4356, 0.25, 0.8835], ["O", "8d", 0.0535, 0.0131, 0.7486], ["O", "8d", 0.1939, 0.0159, 0.5106]], "relaxed_in": "MS2", "starting_structure": "a measured one from the Crystallography Open Database", "before_relaxation": {"space_group": "Pnma", "cell": {"a": 17.48, "b": 5.604, "c": 6.992}, "sites": [["Cs", "4c", 0.1062, 0.25, 0.1306], ["Sc", "4c", 0.3698, 0.25, 0.1471], ["Se", "4c", 0.0311, 0.25, 0.6101], ["Se", "4c", 0.2518, 0.25, 0.5848], ["O", "4c", 0.3151, 0.25, 0.407], ["O", "4c", 0.4344, 0.25, 0.8851], ["O", "8d", 0.0524, 0.0128, 0.7529], ["O", "8d", 0.1965, 0.0184, 0.5241]]}}, "measured": ["Measured at 298 K: a = 17.480 Å, b = 5.604 Å and c = 6.992 Å (Song and Ok, Inorganic Chemistry, 2015; COD 4342921). The relaxed volume is 3.0% larger. In the measured cell, the relaxed fractional coordinates put every atom within 0.11 Å of its measured place."], "notes_on_the_results": {"notes": ["Relaxed CsSc(SeO₃)₂: space group Pnma, 40 atoms in the primitive cell, 17.64 Å³ per atom, 4.06 g/cm³", "Neighbours: Cs has 12 O at 3.12 to 3.97 Å and 4 Se (1 at 3.62, 2 at 3.85 and 1 at 3.90 Å) [3 more Se at 4.07 to 4.16 Å]. Sc has 6 O (1 at 2.06, 2 at 2.09 and 3 at 2.15 Å) [ScO₆ octahedron, angles 86 to 97°]. Se1 has 3 O at 1.71 Å and 1 Cs at 3.62 Å. Se2 has 3 O at 1.70 Å and 2 Cs at 3.85 Å. O1 and O2 have 1 Se at 1.70 to 1.71 Å, 1 Sc at 2.06 to 2.15 Å (Se–O–Sc 120 to 167°) and 2 Cs at 3.42 to 3.57 Å. O3 has 1 Se at 1.71 Å, 1 Sc at 2.15 Å (Se–O–Sc 118°) and 2 Cs at 3.12 and 3.28 Å. O4 has 1 Se at 1.70 Å, 1 Sc at 2.09 Å (Se–O–Sc 139°) and 2 Cs at 3.41 and 3.97 Å.", "Formation energy: −1.829 eV per atom, from bcc Cs (space group Im-3m), hcp Sc (space group P6_3/mmc, ferromagnetic in MS2, unlike the real metal), trigonal Se (space group P3_121) and O₂ molecules.", "Magnetism: no moments survive from a start with parallel spins.", "Band gap (MS2): 4.71 eV, indirect, from a point near k = (0, 0.25, 0.25) to the zone-boundary point k = (0, 0.5, 0.5). The least direct gap is 4.74 eV, at a point near k = (0, 0.43, 0.37). Here k is in the reciprocal axes of the conventional cell."]}, "run_times": {"this_calculation": ["The learned potential PET-MAD, first guess at the structure, which DFT may not use (40 atoms): 14 s on 4 vCPUs (AMD EPYC).", "VASP, MS2 single point (40 atoms, 8 k-points, spin-polarised, light settings): 41 min on 4 vCPUs (AMD EPYC).", "VASP, MS2 single point (40 atoms, 40 k-points): 18 min on 16 vCPUs (AMD EPYC).", "The learned potential PET-OMat, finite-difference Hessian to precondition DFT's relaxation (40 atoms): 10 s on 4 vCPUs (Intel Xeon).", "VASP, MS2 relaxation (40 atoms, 8 k-points, 5 steps): 25 min on 16 vCPUs (AMD EPYC).", "VASP, MS2 single point with band energies (40 atoms, 12 k-points, bands at 83 k-points): 61 min on 16 vCPUs (AMD EPYC).", "Together these used 31 vCPU-hours."]}}